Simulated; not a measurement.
{"formula": "Ca5Co2Sc2O12", "space_group": "C2", "property": "magnetic ordering temperature, exchange couplings and magnons", "method": {"name": "r²SCAN+U (U = 2.3 eV on Co) fit to collinear orders' energies, with a classical Monte Carlo", "program": "The DFT code and UppASD 6.0.2", "known_error": "On oxides and fluorides with a U it was mostly too low, and came within a quarter of the measured ordering temperature for 7 of 9 in our first test but only 1 of 11 in a second, where it gave 0.1 to 2 times the measured one, and it was far too high for a ferromagnetic iodide."}, "notes": ["These values belong to the calculated collinear order, which may well not be the real one, and another order would have others.", "The couplings are from the energies of collinear orders, with the relaxed crystal held. 22 runs were made, in cells of up to 84 atoms. The k-meshes have 12 to 24 points.", "The model leaves out anisotropy, which can hold a collinear order against a small gain.", "The Curie–Weiss temperature is much rougher than an ordering temperature, and can have the wrong sign where couplings compete.", "A coupling's neighbours are the number of such pairs that an atom of its first site has, on average.", "With the same couplings, quantum spins S would have mean-field and Curie–Weiss temperatures (S + 1)/S times as large as these classical ones.", "With a U the couplings and magnons may still be too strong. Classical spins order too low, which can hide that in the temperature.", "The remaining notes are on the crystal's structure and ground state.", "In our tests on oxides, the gap in r²SCAN with a U missed measured ones by 0.5 eV on average, and was about as often too wide as too narrow.", "r²SCAN+U can choose the wrong magnetic order, or give one to a crystal that really has none."], "caution": "Some of these results are doubtful; see the notes after them.", "structure": {"cell": {"a": 8.919, "b": 9.093, "c": 6.329, "beta": 94.89}, "sites": [["Ca", "2a", 0, 0, 0], ["Ca", "4c", 0.1826, 0.544, 0.6267], ["Ca", "4c", 0.1895, 0.6835, 0.1394], ["Co", "4c", 0.25, 0.3626, 0.2457], ["Sc", "2a", 0, 0.362, 0], ["Sc", "2b", 0, 0.874, 0.5], ["O", "4c", 0.0646, 0.7667, 0.7968], ["O", "4c", 0.0711, 0.4726, 0.2812], ["O", "4c", 0.1334, 0.0262, 0.6765], ["O", "4c", 0.1393, 0.197, 0.1443], ["O", "4c", 0.2144, 0.8009, 0.4672], ["O", "4c", 0.2251, 0.4279, 0.9559]], "relaxed_in": "r²SCAN+U (U = 2.3 eV on Co)", "starting_structure": "a calculated one from the Materials Project"}, "values": {"neel_temperature_K": null, "mean_field_temperature_K": null, "curie_weiss_temperature_K": -2.3, "model_keeps_the_order": false, "magnon_bandwidth_meV": null, "mean_spins_with_what_they_induce_μB": {"Co": 1.0}, "chief_couplings": [{"pair": "Co–Co", "distance_Å": 5.22, "neighbours": 1, "spins": "opposed", "J_meV": 0.11}, {"pair": "Co–Co", "distance_Å": 5.27, "neighbours": 1, "spins": "opposed", "J_meV": -0.25}, {"pair": "Co–Co", "distance_Å": 5.51, "neighbours": 2, "spins": "parallel", "J_meV": -0.01}, {"pair": "Co–Co", "distance_Å": 5.57, "neighbours": 2, "spins": "parallel", "J_meV": -0.03}, {"pair": "Co–Co", "distance_Å": 5.65, "neighbours": 1, "spins": "opposed", "J_meV": -0.16}, {"pair": "Co–Co", "distance_Å": 5.72, "neighbours": 1, "spins": "opposed", "J_meV": -0.04}, {"pair": "Co–Co", "distance_Å": 6.33, "neighbours": 2, "spins": "parallel", "J_meV": 0.05}, {"pair": "Co–Co", "distance_Å": 6.37, "neighbours": 2, "spins": "opposed", "J_meV": -0.19}, {"pair": "Co–Co", "distance_Å": 6.37, "neighbours": 2, "spins": "opposed", "J_meV": 0.06}, {"pair": "Co–Co", "distance_Å": 8.71, "neighbours": 4, "spins": "opposed", "J_meV": 0.0}, {"pair": "Co–Co", "distance_Å": 8.92, "neighbours": 2, "spins": "parallel", "J_meV": 0.0}, {"pair": "Co–Co", "distance_Å": 9.09, "neighbours": 2, "spins": "parallel", "J_meV": 0.0}]}, "ground_state": {"method": "r²SCAN+U", "program": "dft", "energy_above_hull_meV_per_atom": 71, "magnetic_order": "antiferromagnetic", "kind_of_order_is_decided_in_this_method": false}, "notes_on_the_results": {"notes": ["They are fitted to E = −Σ J e·e over pairs of unit vectors, so a positive J favours parallel spins. There are 13 couplings, out to 9.1 Å, which take in those of longer bonds. The fit misses the energies by 0.00 meV per spin, where those energies span 0.63 meV per spin.", "All of one atom's couplings add up to: Co +0.61 meV. In such a sum each counts as positive where it favours this order. In the model, parallel spins lie 0.60 meV per spin above this order, with the structure held.", "Cooled in UppASD, the model ends in a spiral or canted state, 0.10 meV per spin below this order. That gain is 25.2% of the cooled state's energy. In that state the Co–Co pairs at 5.22 Å that are opposed in this order have a mean cosine of +0.69, and the Co–Co pairs at 6.37 Å that are opposed in this order have a mean cosine of 0.00.", "In a classical Monte Carlo (UppASD) the cooled state orders at 1.8 K, against 3.1 K in mean field. Since that state isn't the collinear order that was calculated, neither of its temperatures is given as a value.", "The remaining notes are on the crystal's structure and ground state.", "The crystal's relaxation began in space group P2 with 42 atoms in the primitive cell, and ended within 0.03 Å of the higher symmetry of space group C2.", "The magnetic order is undecided, since the lowest states are too close to rank with confidence.", "The gap depends on the order: in r²SCAN+U and on the same k-points, another state, with a net moment of 1.0 μB per formula unit, has a gap that is 0.08 eV narrower."]}, "run_times": {"this_property": ["r²SCAN+U single point, 22 runs (spin-polarised): from 22 s (42 atoms, 24 k-points) to 2.9 min (84 atoms, 12 k-points) on 16 vCPUs, summing to 28 min.", "UppASD, classical Heisenberg Monte Carlo temperature scan with the model's ground state (4 spins and 44 couplings per cell, supercells of some thousands of spins): 21 s on 16 vCPUs (Intel Xeon).", "Together these used 7.6 vCPU-hours."]}}